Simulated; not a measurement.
{"formula": "Cr2Co3Zn", "space_group": "P4/mmm", "property": "relaxed structure and formation energy", "method": {"name": "r²SCAN", "program": "dft", "known_error": "On magnetic metals in our tests, it missed measured formation enthalpies by 0.08 eV per atom and volumes by 2% on average. Its competing phases and elements may have used any of our builds. Put on one zero, their energies agreed within 0.13 meV per atom in nine of ten, but about one magnetic run in fifty ended in another state."}, "notes": ["A learned potential took the relaxation's first steps, and DFT finished it. No distortion of lower symmetry was looked for, except any that an order of spins or orbitals brings, so the crystal may be unstable against one.", "The hull is built from a list of measured and predicted phases of these elements, in the same method. Most of those were relaxed by a learned potential and then loosely by DFT, which in a few left the potential's cell as it was.", "In our tests the cohesive energies of 22 transition metals missed by 0.4 eV per atom on average, and a compound carries its elements' errors in proportion.", "The states at the Fermi level are averaged over about 0.1 eV.", "A label such as Co1 counts that element's sites, in the structure's order.", "Our list of phases has no other structure of this formula, so none was compared.", "r²SCAN puts the magnetic metals Cr, Fe and Co too low in energy beside many of their compounds, so one that has been made can seem unstable, most of all where that element is among its competing phases. In our tests, the formation energies of CoSb, Co₂P, Zr₂Co, HfCo₂, FeGe, FeSi and Cr₃Si lay about 0.1 to 0.2 eV per atom above measured ones, but those of Pt's alloys with Cr or Fe (CrPt₃, FePt, FePt₃ and Fe₃Pt) lay about as far below.", "r²SCAN can give a metal moments that are too large, or that the real one lacks, and can choose the wrong order."], "values": {"formation_energy_eV_per_atom": 0.136, "energy_above_hull_meV_per_atom": 165, "cohesive_energy_eV_per_atom": 3.63, "band_gap_eV": 0.0, "states_at_fermi_level_per_eV_per_atom": 0.59, "unenhanced_sommerfeld_coefficient_mJ_per_K2_per_mol_of_atoms": 1.4, "density_g_per_cm3": 8.4, "volume_Å3_per_atom": 11.4, "magnetic_order": "ferromagnetic", "kind_of_order_is_decided_in_this_method": true, "net_moment_μB_per_formula_unit": 5.98, "dimensions_of_bonding": 3, "is_polar": false, "nearest_neighbours_Å": {"Cr–Co": 2.39, "Co–Zn": 2.53}, "neighbours": {"Cr": "8 Co (4 at 2.39 and 4 at 2.45 Å), 5 Cr (4 at 2.82 and 1 at 2.86 Å) and 1 Zn at 2.87 Å", "Co1": "8 Cr at 2.45 Å and 6 Co (2 at 2.75 and 4 at 2.82 Å)", "Co2": "4 Cr at 2.39 Å, 4 Zn at 2.53 Å and 5 Co (1 at 2.75 and 4 at 2.82 Å)", "Zn": "8 Co at 2.53 Å, 4 Zn at 2.82 Å and 2 Cr at 2.87 Å"}, "lowest_mixture_of_other_formulas": [{"formula": "Co", "share_of_atoms": 0.5}, {"formula": "CrZn2", "space_group": "P6_3/mmc", "share_of_atoms": 0.25, "formation_energy_eV_per_atom": -0.114, "structure_is_by_analogy": true}, {"formula": "Cr", "share_of_atoms": 0.25}], "energy_above_that_mixture_meV_per_atom": 165}, "structure": {"cell": {"a": 2.822, "c": 8.589}, "sites": [["Cr", "2g", 0, 0, 0.1663], ["Co", "1c", 0.5, 0.5, 0], ["Co", "2h", 0.5, 0.5, 0.3196], ["Zn", "1b", 0, 0, 0.5]], "relaxed_in": "r²SCAN", "before_relaxation": {"source": "a calculated one from the Alexandria database", "space_group": "P4/mmm", "cell": {"a": 2.828, "c": 8.713}, "sites": [["Cr", "2g", 0, 0, 0.1666], ["Co", "1c", 0.5, 0.5, 0], ["Co", "2h", 0.5, 0.5, 0.3173], ["Zn", "1b", 0, 0, 0.5]]}}, "notes_on_the_results": {"notes": ["The formation energy is relative to antiferromagnetic bcc Cr, ferromagnetic fcc Co (lower in r²SCAN than its usual form) and hcp Zn."]}, "run_times": {"relaxation_and_ground_state": ["The learned potential PET-OMat, first guess at the structure, which DFT may not use (6 atoms): 11 s on 4 vCPUs (Intel Xeon).", "r²SCAN single point, 32 runs: from 5 s (6 atoms, 588 k-points, light settings) to 48 s (12 atoms, 400 k-points, spin-polarised, light settings) on 4 vCPUs, summing to 12 min.", "r²SCAN single point, 12 runs (spin-polarised): from 6 s (12 atoms, 300 k-points, light settings) to 67 s (24 atoms, 400 k-points) on 16 vCPUs, summing to 3.5 min.", "r²SCAN relaxation, 7 runs (spin-polarised): from 10 s (12 atoms, 507 k-points, 6 steps) to 53 s (24 atoms, 160 k-points, 6 steps) on 16 vCPUs, summing to 2.4 min.", "r²SCAN single point with band energies (6 atoms, 1,600 k-points, bands at 288 k-points, spin-polarised): 18 s on 16 vCPUs (AMD EPYC).", "Together these used 2.5 vCPU-hours."]}}